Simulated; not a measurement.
{"formula": "Ge2SiS6", "space_group": "Ibam", "property": "large polarons", "method": {"name": "r²SCAN, by Fröhlich's model and Feynman's solution of it, from the band masses, the Born charges and the vibrations at Γ", "program": "dft", "known_error": "In our tests on six simple semiconductors and halides, the electrons' coupling lay within 20% of the value that follows from measurements in five (listed by Devreese, arXiv:cond-mat/0004497) and was half of it in CuCl (whose measured phonon we took from memory), and holes, edges of d or f bands and compounds of Pb, Bi or Po weren't tested."}, "notes": ["Masses are in electron masses, at the polar phonons' energy from each band edge, and α is the Fröhlich coupling. The model leaves out short-range forces, which can trap a carrier whatever its α.", "Here k is in the reciprocal vectors of the cell that is given.", "The remaining notes are on the crystal's structure and ground state.", "The gap in r²SCAN is typically 20 to 30% too narrow, by our tests."], "caution": "Some of these results are doubtful; see the notes after them.", "values": {"electron_frohlich_coupling": null, "electron_polaron_binding_meV": null, "electron_polaron_mass_m_e": null, "hole_frohlich_coupling": null, "hole_polaron_binding_meV": null, "hole_polaron_mass_m_e": null, "mean_longitudinal_polar_phonon_meV": null}, "structure": {"cell": {"a": 5.983, "b": 12.701, "c": 11.409}, "sites": [["Ge", "8j", 0.0899, 0.1688, 0], ["Si", "4a", 0, 0, 0.25], ["S", "8j", 0.2175, 0.3344, 0], ["S", "16k", 0.2416, 0.0902, 0.1565]], "relaxed_in": "r²SCAN", "starting_structure": "a calculated one from the Alexandria database"}, "ground_state": {"method": "r²SCAN", "program": "dft", "energy_above_hull_meV_per_atom": 52, "magnetic_order": "none"}, "notes_on_the_results": {"notes": ["A vibration at Γ is imaginary, at 30i cm⁻¹, so the crystal would distort. That vibration's kinetic energy is 92% S.", "ε∞ is 5.29. What follows is for the undistorted crystal, and leaves out any vibration that stays imaginary with the long wave's own field. By the others, 1/ε∞ − 1/ε₀, as a mean over directions, is 0.0636. The longitudinal polar modes that screen most lie between 17 and 65 meV. One mean stands for them only roughly. Of all this, only ε∞ counts as a value.", "Electrons, at a point near k = (0.31, 0, 0): the conductivity mass is 0.54, and α uses ⟨√m⟩² = 0.59. Summed over the polar modes, α is 0.96, and with a mean phonon of 39 meV the length √(ħ/2mω) is 12.9 Å. The polaron is bound by 37.5 meV, and its mass is 0.65. By direction and band, the masses run from about 0.40 to 1.5 or more, so one mass stands for them only roughly. At 0.22 Å⁻¹ from this edge the band is still within 0.03 eV of it, where even the heaviest fitted mass would put it 0.12 eV away. So these carriers are heavier along that way than the model takes them to be, and their values are rough. None of these numbers for the electrons counts as a value, since the crystal would distort.", "Holes, at the zone-boundary point k = (0, 1, 0): the conductivity mass is 1.7, and α uses ⟨√m⟩² = 1.8. Summed over the polar modes, α is 1.65, and with a mean phonon of 39 meV the length √(ħ/2mω) is 7.4 Å. The polaron is bound by 65.7 meV, and its mass is 2.4. With the band's anisotropy, the coupling is taken to add to the polaron's mass as α = 1.87 would in a round band. By direction and band, the masses run from about 1.0 to 3.6 or more, so one mass stands for them only roughly. None of these numbers for the holes counts as a value, since the crystal would distort.", "The remaining notes are on the crystal's structure and ground state.", "The crystal's relaxation began in space group C2/c with 18 atoms in the primitive cell, and ended within 0.03 Å of the higher symmetry of space group Ibam."]}, "run_times": {"this_property": ["r²SCAN DFPT Γ-point phonons, permittivity and Born charges with their ground state (18 atoms, 45 k-points, further k-points of its own for the field's response): 78 s on 16 vCPUs (AMD EPYC).", "r²SCAN single point with band energies, 2 runs (18 atoms, 24 k-points): 13 s (bands at 105 k-points) and 16 s (bands at 197 k-points) on 16 vCPUs (AMD EPYC).", "r²SCAN single point with band energies (18 atoms, 24 k-points, bands at 1 k-point): 15 s on 4 vCPUs (AMD EPYC).", "Together these used 30 vCPU-minutes."]}}